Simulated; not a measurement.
{"formula": "HoGaO3", "space_group": "Pnma", "property": "phonon spectrum", "method": {"name": "harmonic phonons by finite displacements in r²SCAN", "program": "Our DFT code for the forces and phonopy 4.13 for the interpolation, with our own scripts for the force constants and sums", "known_error": "In our tests of r²SCAN on insulators without moments, the highest optical frequency at Γ, without any longitudinal shift, was typically 1.3% from the measured one (91 crystals) and the entropy at 298 K 1.2% (62), with nine in ten within about 6 and 4%, but one soft polar mode was 30% too low."}, "notes": ["The force constants are from frozen waves at 8 distinct wavevectors, on a superlattice that is at least 10 Å across.", "The LO–TO splitting is from Born charges and ε∞ found by perturbation theory in our DFT code with r²SCAN.", "The sums over the modes are given whether or not the crystal survives to each temperature, and leave out anharmonicity and thermal expansion.", "The sums also lack the part of the 4f electrons that are held in the core.", "An instability between the calculated wavevectors could be missed, as could a weak one to a uniform strain.", "The Debye temperature is that of a Debye spectrum with the same mean frequency, and can lie far from the usual one, which rests on the sound waves.", "The dispersion's lines are in the reciprocal axes of the conventional cell, and run from Γ up to the wave that doubles the primitive cell. A point with * is interpolated, which is least sure for the lowest branches, and can make a real mode imaginary. At ζ = 0 the longitudinal modes have their shift for that direction.", "Wavevectors q are in the reciprocal axes of the conventional cell.", "Our tests of these vibrations against measurement had no crystal with a partly filled 4f shell in the core.", "The remaining notes are on the crystal's structure and ground state.", "Ho is calculated as trivalent, with its 4f electrons held in the core, so their moment and levels are left out. Its PAW file is pslibrary's, regenerated with an added f projector that was set by agreement with VASP.", "The gap in r²SCAN is usually too narrow, but the 4f levels that are left out, above all Pr's and Tb's, can really lie inside a wide gap, and make the real one narrower still."], "caution": "The crystal's structure or ground state is in some doubt; see the notes after the results.", "values": {"has_imaginary_modes": false, "highest_frequency_cm-1": 680, "optical_frequencies_at_gamma_cm-1": [86, 109, 113, 115, 121, 130, 144, 149, 163, 165, 166, 168, 177, 191, 194, 244, 249, 249, 263, 267, 281, 289, 293, 296, 296, 321, 326, 328, 337, 344, 357, 361, 375, 379, 380, 398, 402, 406, 410, 431, 436, 468, 499, 518, 521, 539, 542, 543, 562, 563, 576, 577, 586, 605, 635, 656, 680], "frequencies_at_zone_boundary_cm-1": {"q = (0, 1/2, 0)": [69, 69, 79, 79, 101, 101, 116, 116, 131, 131, 141, 141, 173, 173, 178, 178, 220, 220, 225, 225, 264, 264, 273, 273, 288, 288, 300, 300, 321, 321, 341, 341, 342, 342, 363, 363, 397, 397, 416, 416, 421, 421, 481, 481, 486, 486, 510, 510, 552, 552, 554, 554, 567, 567, 586, 586, 647, 647, 674, 674], "q = (1/2, 0, 1/2)": [76, 76, 85, 85, 102, 102, 109, 109, 115, 115, 164, 164, 168, 168, 181, 181, 195, 195, 245, 245, 260, 260, 268, 268, 270, 270, 293, 293, 331, 331, 338, 338, 354, 354, 403, 403, 405, 405, 423, 423, 442, 442, 446, 446, 458, 458, 524, 524, 556, 556, 561, 561, 583, 583, 597, 597, 638, 638, 661, 661], "q = (1/2, 1/2, 0)": [80, 80, 80, 80, 101, 101, 101, 101, 131, 131, 131, 131, 210, 210, 210, 210, 229, 229, 229, 229, 246, 246, 246, 246, 276, 276, 276, 276, 331, 331, 331, 331, 362, 362, 362, 362, 418, 418, 418, 418, 454, 454, 454, 454, 521, 521, 521, 521, 534, 534, 534, 534, 568, 568, 568, 568, 669, 669, 669, 669], "q = (1/2, 0, 0)": [81, 81, 90, 90, 106, 106, 112, 112, 129, 129, 134, 134, 162, 162, 209, 209, 229, 229, 234, 234, 236, 236, 259, 259, 275, 275, 296, 296, 327, 327, 337, 337, 356, 356, 371, 371, 386, 386, 427, 427, 458, 458, 475, 475, 493, 493, 501, 501, 550, 550, 553, 553, 578, 578, 582, 582, 656, 656, 666, 666], "q = (0, 0, 1/2)": [85, 85, 87, 87, 90, 90, 107, 107, 123, 123, 148, 148, 169, 169, 212, 212, 220, 220, 235, 235, 244, 244, 252, 252, 281, 281, 311, 311, 316, 316, 323, 323, 364, 364, 386, 386, 399, 399, 416, 416, 425, 425, 459, 459, 468, 468, 500, 500, 526, 526, 574, 574, 575, 575, 597, 597, 656, 656, 674, 674], "q = (0, 1/2, 1/2)": [87, 87, 92, 92, 104, 104, 107, 107, 110, 110, 124, 124, 215, 215, 220, 220, 223, 223, 223, 223, 235, 235, 239, 239, 285, 285, 305, 305, 307, 307, 319, 319, 364, 364, 388, 388, 404, 404, 424, 424, 431, 431, 437, 437, 494, 494, 515, 515, 528, 528, 534, 534, 569, 569, 600, 600, 668, 668, 672, 672], "q = (1/2, 1/2, 1/2)": [87, 87, 87, 87, 98, 98, 98, 98, 131, 131, 131, 131, 183, 183, 183, 183, 239, 239, 239, 239, 252, 252, 252, 252, 282, 282, 282, 282, 340, 340, 340, 340, 365, 365, 365, 365, 414, 414, 414, 414, 448, 448, 448, 448, 501, 501, 501, 501, 554, 554, 554, 554, 577, 577, 577, 577, 660, 660, 660, 660]}, "dispersion_cm-1": {"(ζ, 0, 0)": {"ζ = 0": [0, 0, 0, 86, 110, 113, 115, 121, 130, 144, 149, 163, 165, 166, 168, 177, 192, 194, 249, 249, 256, 263, 267, 281, 289, 293, 296, 296, 326, 328, 337, 344, 357, 360, 375, 379, 380, 398, 402, 406, 410, 431, 436, 444, 499, 518, 521, 539, 542, 542, 543, 563, 576, 577, 586, 605, 635, 655, 662, 680], "ζ = 1/4*": [46, 57, 84, 91, 101, 115, 117, 120, 120, 124, 140, 150, 165, 166, 187, 194, 196, 202, 243, 248, 259, 259, 262, 272, 277, 287, 288, 307, 307, 337, 339, 341, 356, 362, 367, 378, 385, 395, 408, 427, 438, 442, 442, 460, 488, 502, 520, 525, 536, 545, 548, 574, 574, 580, 583, 590, 648, 656, 660, 677], "ζ = 1/2": [81, 81, 90, 90, 106, 106, 112, 112, 129, 129, 134, 134, 162, 162, 209, 209, 229, 229, 234, 234, 236, 236, 259, 259, 275, 275, 296, 296, 327, 327, 337, 337, 356, 356, 371, 371, 386, 386, 427, 427, 458, 458, 475, 475, 493, 493, 501, 501, 550, 550, 553, 553, 578, 578, 582, 582, 656, 656, 666, 666]}, "(0, ζ, 0)": {"ζ = 0": [0, 0, 0, 86, 109, 113, 115, 121, 130, 144, 149, 163, 165, 166, 177, 191, 194, 194, 244, 249, 249, 267, 281, 281, 289, 293, 296, 321, 326, 326, 328, 337, 344, 357, 361, 375, 379, 398, 402, 406, 410, 431, 436, 468, 499, 518, 521, 527, 539, 542, 556, 562, 563, 576, 577, 605, 635, 655, 656, 680], "ζ = 1/4*": [37, 43, 62, 88, 105, 107, 109, 122, 131, 134, 145, 157, 168, 169, 176, 188, 203, 203, 236, 243, 254, 269, 278, 280, 283, 291, 292, 318, 320, 324, 335, 339, 343, 346, 366, 372, 380, 401, 407, 411, 427, 429, 435, 473, 503, 505, 515, 526, 541, 545, 559, 560, 560, 574, 576, 599, 639, 653, 663, 679], "ζ = 1/2": [69, 69, 79, 79, 101, 101, 116, 116, 131, 131, 141, 141, 173, 173, 178, 178, 220, 220, 225, 225, 264, 264, 273, 273, 288, 288, 300, 300, 321, 321, 341, 341, 342, 342, 363, 363, 397, 397, 416, 416, 421, 421, 481, 481, 486, 486, 510, 510, 552, 552, 554, 554, 567, 567, 586, 586, 647, 647, 674, 674]}, "(0, 0, ζ)": {"ζ = 0": [0, 0, 0, 86, 109, 113, 115, 121, 130, 144, 149, 163, 165, 166, 168, 191, 191, 194, 244, 249, 260, 263, 267, 281, 293, 296, 296, 321, 322, 328, 337, 344, 355, 357, 361, 379, 380, 395, 398, 402, 406, 410, 436, 468, 499, 518, 521, 534, 539, 543, 562, 563, 576, 577, 586, 591, 635, 655, 659, 680], "ζ = 1/4*": [47, 51, 89, 94, 95, 112, 112, 119, 120, 121, 130, 161, 164, 176, 183, 189, 207, 209, 240, 249, 258, 261, 261, 274, 282, 289, 294, 315, 316, 330, 331, 332, 349, 371, 382, 382, 386, 391, 399, 411, 417, 437, 441, 449, 479, 489, 506, 516, 536, 559, 562, 568, 570, 581, 588, 594, 655, 656, 658, 679], "ζ = 1/2": [85, 85, 87, 87, 90, 90, 107, 107, 123, 123, 148, 148, 169, 169, 212, 212, 220, 220, 235, 235, 244, 244, 252, 252, 281, 281, 311, 311, 316, 316, 323, 323, 364, 364, 386, 386, 399, 399, 416, 416, 425, 425, 459, 459, 468, 468, 500, 500, 526, 526, 574, 574, 575, 575, 597, 597, 656, 656, 674, 674]}}, "density_of_states": {"bin_width_cm-1": 40, "percent_of_modes": [0, 3, 11, 6, 6, 6, 10, 5, 8, 6, 7, 6, 5, 6, 8, 0, 7]}, "mean_frequency_cm-1": 341, "mean_frequency_by_element_cm-1": {"Ho": 137, "Ga": 243, "O": 442}, "debye_temperature_of_the_mean_frequency_K": 655, "widest_gap_cm-1": 30, "branch_groups": [{"branches": 56, "range_cm-1": [0, 605], "kinetic_energy_percent": {"O": 57, "Ho": 21, "Ga": 21}}, {"branches": 4, "range_cm-1": [635, 680], "kinetic_energy_percent": {"O": 96}}], "zero_point_energy_meV_per_atom": 63.5, "vibrational_free_energy_meV_per_atom": {"50 K": 63, "100 K": 62, "200 K": 53, "298 K": 36, "600 K": -52, "1000 K": -224}, "vibrational_entropy_J_per_K_mol_atoms": {"50 K": 1.3, "100 K": 4.8, "200 K": 12.8, "298 K": 19.8, "600 K": 35.0, "1000 K": 47.2}, "isochoric_heat_capacity_J_per_K_mol_atoms": {"50 K": 2.9, "100 K": 7.8, "200 K": 15.5, "298 K": 19.5, "600 K": 23.3, "1000 K": 24.3}, "isochoric_specific_heat_at_298_K_J_per_g_K": 0.345, "mean_on_site_force_constant_N_per_m": {"Ho": 245, "Ga": 281, "O": 202}, "rms_displacement_along_one_axis_at_298_K_Å": {"Ho": 0.064, "Ga": 0.059, "O": 0.071}, "rms_displacement_along_one_axis_at_0_K_Å": {"Ho": 0.03, "Ga": 0.034, "O": 0.053}, "rms_displacement_by_axis_at_298_K_Å": {"Ho": {"a": 0.059, "b": 0.066, "c": 0.066}, "Ga": {"a": 0.06, "b": 0.057, "c": 0.059}, "O": {"a": 0.07, "b": 0.073, "c": 0.071}}}, "structure": {"cell": {"a": 5.524, "b": 7.515, "c": 5.221}, "sites": [["Ho", "4c", 0.0694, 0.25, 0.4807], ["Ga", "4a", 0, 0, 0], ["O", "4c", 0.4635, 0.25, 0.6096], ["O", "8d", 0.1958, 0.556, 0.6939]], "relaxed_in": "r²SCAN", "starting_structure": "a calculated one from the Materials Project"}, "ground_state": {"method": "r²SCAN", "program": "our DFT code", "energy_above_hull_meV_per_atom": 27, "magnetic_order_without_4f_moments": "none"}, "notes_on_the_results": {"notes": ["The optical frequencies at Γ are without the shift of the longitudinal modes, which takes none above the highest.", "The zone's boundary is listed only where a wave doubles the cell. The softest mode there has 68% of its kinetic energy on Ho, 19% on Ga and 13% on O, and moves the atoms mostly along c. Ho moves furthest.", "The remaining notes are on the crystal's structure and ground state.", "Learned potentials relaxed some other structures of this formula and put them higher, and DFT didn't calculate them, so one may still be lower."]}, "run_times": {"this_property": ["Our DFT code, r²SCAN single point, 21 runs (20 atoms, 64 k-points): 15 to 26 s each on 4 vCPUs (AMD EPYC), summing to 8.4 min.", "Our DFT code, r²SCAN single point, 60 runs (40 atoms, 32 k-points): 16 to 37 s each on 16 vCPUs, summing to 20 min.", "Our DFT code, r²SCAN DFPT permittivity and Born charges with their ground state (20 atoms, 54 k-points, 96-point k-mesh for the field's response in a reduced basis): 2.0 min on 16 vCPUs (AMD EPYC).", "phonopy, phonon spectrum and thermal properties from given force constants (20 atoms): 4 s on 4 vCPUs (AMD EPYC).", "phonopy, phonon density of states from given force constants (20 atoms): 2 s on 4 vCPUs (AMD EPYC).", "phonopy, phonon dispersion from given force constants (20 atoms): 2 s on 4 vCPUs (AMD EPYC).", "Together these used 6.4 vCPU-hours."]}}